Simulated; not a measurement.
{"formula": "Zn2OS", "space_group": "I-42d", "property": "point defect", "of": {"defect": "Ce on Zn's site"}, "method": {"name": "r²SCAN supercell at one k-point, searched from several starting structures in PBEsol, corrected for its size, and set against HSE06's band edges", "program": "VASP 6.6.1, with our DFT code for the band edges and the permittivity, and pydefect 0.10.1 for the correction", "known_error": "Levels of a 4f shell weren't checked against measurement, but in r²SCAN Eu's lay 1.1 and 2.9 eV nearer the valence band, in two crystals, than an empirical model of spectra puts them; formation energies were 0.5 eV off for Schottky and Frenkel pairs, nearly all in halides, and a like calculation of neutral oxygen vacancies was 0.8 eV off."}, "notes": ["Charges from +2 to 0 were calculated, in a supercell of 64 atoms whose images lie 9.9 Å apart. There, at one mean-value k-point, away from Γ, VASP relaxed twelve defect structures with PBEsol, and then, with r²SCAN, the best at each charge that the defect held. A relaxation stops, often at its first step in the second functional, once it is predicted to gain under 4 meV more in the first or 8 meV in the second, and that gain is counted. One that runs out of steps may have up to 50 meV left. The size correction (after Kumagai and Oba) uses a static permittivity of 9.4 to 9.7 by axis.", "Each charge's spin was chosen at a k-point that splits degenerate levels, and in PBEsol unless another came close there, so a higher one may be the true one. Only the nearest neighbours are listed, so longer bonds may be left out.", "The remaining notes are on the crystal's structure and ground state.", "The gap of an oxide of Zn, Cd, In or tetravalent Sn in r²SCAN is often half the real one."], "caution": "Some of these results are doubtful; see the notes after them.", "values": {"stable_charges": null, "transition_levels": null, "formation_energy_with_fermi_level_at_valence_band_top_eV": null, "formation_energy_with_fermi_level_in_mid_gap_eV": null}, "structure": {"cell": {"a": 4.958, "c": 9.901}, "sites": [["Zn", "8d", 0.1943, 0.25, 0.125], ["O", "4a", 0, 0, 0], ["S", "4b", 0, 0, 0.5]], "relaxed_in": "r²SCAN", "starting_structure": "a calculated one from the Open Quantum Materials Database"}, "ground_state": {"method": "r²SCAN", "program": "our DFT code", "energy_above_hull_meV_per_atom": 65, "magnetic_order": "none"}, "notes_on_the_results": {"notes": ["The band edges are HSE06's, by our DFT code, 2.6 eV apart. Aligned by the mean electrostatic potential, HSE06's valence-band top lies 0.57 eV below r²SCAN's, and its conduction-band bottom 0.26 eV above r²SCAN's, whose gap is 1.73 eV with the supercell's settings. Unless it is said below, a deep level stays put while those edges move, so its depth changes by that edge's shift.", "The defect's levels aren't settled, since at a charge of +1 a run didn't finish or didn't settle.", "The study goes on without counting those runs of the defect, so none of the numbers below is settled. As the Fermi level rises through the gap, the defect's charge goes from +2 to +1, then 0. (+2/+1) lies 1.05 eV above the valence-band top and 1.51 eV below the conduction-band bottom. (+1/0) isn't settled: at a charge of 0, a further electron may well be held like the one before it, but this method can't show by how much. It isn't known whether the defect can turn negative.", "At a charge of +2, it has 2 O at 2.11 Å and 2 S at 2.69 Å, where Zn had 2 O at 2.00 Å and 2 S at 2.32 Å, and lies 0.6 Å off the site. At a charge of +1, with one unpaired electron and 96% of the atoms' spin on one Ce, it has 2 O at 2.22 Å and 2 S at 2.73 Å, where Zn had 2 O at 2.00 Å and 2 S at 2.32 Å, and lies 0.5 Å off the site.", "Formation energy, not settled: 1.33 eV with the Fermi level in mid-gap (−1.00 eV at the valence-band top and 2.58 eV or less at the conduction-band bottom), under the conditions of growth that favour the defect most, with chemical potentials, counted from the elements at 0 K, of −4.61 eV for Ce and 0.00 eV for Zn, in equilibrium with elemental Zn, solid ZnO from the Materials Project and solid Ce₁₁O₂₀ from the Materials Project. Where the energy is below zero, the defect would form until it had moved the Fermi level. These energies put the crystal 65 meV per atom above its competing phases of other formulas, so it is taken as level with them, which narrows the chemical potentials' range or fixes them.", "At a charge of +2 the defect can capture an electron from the conduction-band bottom, which frees 1.51 eV. Its luminescence isn't settled, since its levels aren't, so these numbers are only for information. The atoms then move, by 2.3 amu^½ Å in mass-weighted distance, and give 0.50 eV to phonons, so the emission peaks at 1.01 eV. Of that relaxation, 0.16 eV is the correction for the cell's size, mostly for the ions' polarisation beyond it. The motion and its forces are only those within the cell. By the forces that set off that motion, the phonons' mean energy is 51 meV, and so the Huang–Rhys factor is 9.8. That makes the band 0.38 eV wide at half its height in the cold, and 0.43 eV at 300 K. The two states' parabolas cross 0.51 eV up, which is the classical barrier to capture without light. Any error in HSE06's gap passes into these energies.", "At a charge of +1 at least one starting structure didn't settle, or rearranged the whole cell, and is left out. Where Ce has a partly filled d or f shell, its levels are less sure, since r²SCAN misplaces such a shell. At a charge of 0 a state with two unpaired electrons lay lowest in PBEsol, but had some of its charge in a band. So the one that was kept, with no unpaired electrons, may be an excited state, and that charge more stable than it seems. Spin–orbit coupling is left out, though it is strong in the f shell of Ce.", "These further numbers aren't settled. By r²SCAN's own states, at +2, +1 and 0, (+1/0) lies 1.01 eV inside the conduction band."]}, "run_times": {"this_property": ["Our DFT code, r²SCAN single point (8 atoms, 75 k-points): 6 s on 4 vCPUs (Intel Xeon).", "Our DFT code, HSE06 single point with band energies (8 atoms, 75 k-points, bands at 1 k-point): 17 s on 16 vCPUs (AMD EPYC).", "Our DFT code, r²SCAN single point with band energies (8 atoms, 147 k-points, bands at 4 k-points): 8 s on 4 vCPUs (AMD EPYC).", "Our DFT code, r²SCAN DFPT Γ-point phonons, permittivity and Born charges with their ground state (8 atoms, 128 k-points, 432-point k-mesh for the density and further k-points of its own for the field's response): 28 s on 16 vCPUs (AMD EPYC).", "pydefect, finite-size charge corrections, 9 runs: 2 to 5 s each on 4 vCPUs, summing to 25 s.", "Its runs, timed or not, include those on the perfect crystal, and any on an element, but not those behind its hull of competing phases."]}}